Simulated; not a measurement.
{"series": "Core levels after adsorption of the chlorosilanes on amorphous Al₂O₃ with 7.2 F per nm²", "what_changes": "the number of Cl", "about": "These values are gathered from the members' own records, and the series may have further members that aren't given here. A pair of members is compared in the methods that have both. The methods disagree on it if two put it in opposite orders, each by more than any stated margin, and it's otherwise too close to tell if one is within that margin. Signs are counted likewise. A percentage is null where the mean size is within the margin. Agreement between methods doesn't show that they're right.", "quantities": [{"quantity": "Si 2p3/2 binding energy from the clean face's vacuum level, in eV", "methods_and_checks": ["Plane-wave PAW DFT in VASP 6.6.1, as the difference of total energies with and without a core hole, corrected on a surface for the hole's periodic images. Each functional takes the same structure, which r²SCAN+rVV10 in our DFT code relaxed, mostly from a learned potential's proposal. Each element's binding energies are tied to one measured line, so the functionals' agreement on their size shows little, and it's their changes between members that test them. The runs have a frozen core, and on our test molecules r²SCAN's 2p shifts of Al, Si, P and S were on average 6 to 7% larger than all-electron PySCF's, by up to 0.6 eV, and some metals' were off by as large a share or more. A small shift whose initial- and final-state parts nearly cancel can be off by a larger one. A member with unlike atoms of an element gives the sort that its note names. Unless the quantity names an element, that atom can be of another element from one member to the next, as the one that binds comes first. Outside metals each face has its own zero, its vacuum level, so a change of binding energy between faces includes that of their potentials, and spectra wouldn't show it as it stands. Members can differ in their site and coverage, and their own records have the known errors."], "members": [{"member": "SiH2Cl2", "note": "2p3/2 of Si in SiH2Cl2, bonded to 2 H and 2 Cl; its sort is unchecked against measurements", "r²SCAN": 108.91, "HSE06": 108.98, "PBEsol": 108.75}, {"member": "SiHCl3", "note": "2p3/2 of Si in SiHCl3, bonded to H and 3 Cl; its sort is unchecked against measurements", "r²SCAN": 109.64, "HSE06": 109.73, "PBEsol": 109.42}], "agreement": {"margin": 0.1, "all methods": {"on_each_member's_sign": {"agree": 2, "disagree": 0}, "on_each_pair's_order": {"agree": 1, "disagree": 0}}, "HSE06 against r²SCAN": {"on_each_member's_sign": {"agree": 2, "disagree": 0}, "on_each_pair's_order": {"agree": 1, "disagree": 0}, "mean_difference": 0.08, "mean_absolute_difference_as_percent_of_the_mean_size": 0.1, "mean_absolute_difference_in_changes_between_members_as_percent_of_their_mean_size": 2.7}, "PBEsol against r²SCAN": {"on_each_member's_sign": {"agree": 2, "disagree": 0}, "on_each_pair's_order": {"agree": 1, "disagree": 0}, "mean_difference": -0.19, "mean_absolute_difference_as_percent_of_the_mean_size": 0.2, "mean_absolute_difference_in_changes_between_members_as_percent_of_their_mean_size": 8.2}}}, {"quantity": "shift of the named atom's line from the free molecule's, in eV", "methods_and_checks": ["Plane-wave PAW DFT in VASP 6.6.1, as the difference of total energies with and without a core hole, corrected on a surface for the hole's periodic images. Each functional takes the same structure, which r²SCAN+rVV10 in our DFT code relaxed, mostly from a learned potential's proposal. Each element's binding energies are tied to one measured line, so the functionals' agreement on their size shows little, and it's their changes between members that test them. The runs have a frozen core, and on our test molecules r²SCAN's 2p shifts of Al, Si, P and S were on average 6 to 7% larger than all-electron PySCF's, by up to 0.6 eV, and some metals' were off by as large a share or more. A small shift whose initial- and final-state parts nearly cancel can be off by a larger one. A member with unlike atoms of an element gives the sort that its note names. Unless the quantity names an element, that atom can be of another element from one member to the next, as the one that binds comes first. Outside metals each face has its own zero, its vacuum level, so a change of binding energy between faces includes that of their potentials, and spectra wouldn't show it as it stands. Members can differ in their site and coverage, and their own records have the known errors."], "members": [{"member": "SiH2Cl2", "note": "2p3/2 of Si in SiH2Cl2, bonded to 2 H and 2 Cl; counted from free SiH2Cl2's Si bonded to 2 H and 2 Cl; its sort is unchecked against measurements", "r²SCAN": 0.07, "HSE06": 0.1, "PBEsol": 0.01}, {"member": "SiHCl3", "note": "2p3/2 of Si in SiHCl3, bonded to H and 3 Cl; counted from free SiHCl3's Si bonded to H and 3 Cl; its sort is unchecked against measurements", "r²SCAN": 0.1, "HSE06": 0.12, "PBEsol": 0.04}], "agreement": {"margin": 0.1, "all methods": {"on_each_member's_sign": {"agree": 0, "disagree": 0, "too_close_to_tell": 2}, "on_each_pair's_order": {"agree": 0, "disagree": 0, "too_close_to_tell": 1}}, "HSE06 against r²SCAN": {"on_each_member's_sign": {"agree": 0, "disagree": 0, "too_close_to_tell": 2}, "on_each_pair's_order": {"agree": 0, "disagree": 0, "too_close_to_tell": 1}, "mean_difference": 0.025, "mean_absolute_difference_as_percent_of_the_mean_size": null, "mean_absolute_difference_in_changes_between_members_as_percent_of_their_mean_size": null}, "PBEsol against r²SCAN": {"on_each_member's_sign": {"agree": 0, "disagree": 0, "too_close_to_tell": 2}, "on_each_pair's_order": {"agree": 0, "disagree": 0, "too_close_to_tell": 1}, "mean_difference": -0.06, "mean_absolute_difference_as_percent_of_the_mean_size": null, "mean_absolute_difference_in_changes_between_members_as_percent_of_their_mean_size": null}}}, {"quantity": "Cl 2p3/2 binding energy from the clean face's vacuum level, in eV", "methods_and_checks": ["Plane-wave PAW DFT in VASP 6.6.1, as the difference of total energies with and without a core hole, corrected on a surface for the hole's periodic images. Each functional takes the same structure, which r²SCAN+rVV10 in our DFT code relaxed, mostly from a learned potential's proposal. Each element's binding energies are tied to one measured line, so the functionals' agreement on their size shows little, and it's their changes between members that test them. The runs have a frozen core, and on our test molecules r²SCAN's 2p shifts of Al, Si, P and S were on average 6 to 7% larger than all-electron PySCF's, by up to 0.6 eV, and some metals' were off by as large a share or more. A small shift whose initial- and final-state parts nearly cancel can be off by a larger one. A member with unlike atoms of an element gives the sort that its note names. Unless the quantity names an element, that atom can be of another element from one member to the next, as the one that binds comes first. Outside metals each face has its own zero, its vacuum level, so a change of binding energy between faces includes that of their potentials, and spectra wouldn't show it as it stands. Members can differ in their site and coverage, and their own records have the known errors."], "members": [{"member": "SiH2Cl2", "note": "2p3/2 of Cl in SiH2Cl2, bonded to Si, and to Al of the surface; its sort is unchecked against measurements", "r²SCAN": 206.86, "HSE06": 206.86, "PBEsol": 206.78}, {"member": "SiHCl3", "note": "2p3/2 of Cl in SiHCl3, bonded to Si, and to Al of the surface; its sort is unchecked against measurements", "r²SCAN": 207.02, "HSE06": 207.03, "PBEsol": 206.93}], "agreement": {"margin": 0.1, "all methods": {"on_each_member's_sign": {"agree": 2, "disagree": 0}, "on_each_pair's_order": {"agree": 1, "disagree": 0}}, "HSE06 against r²SCAN": {"on_each_member's_sign": {"agree": 2, "disagree": 0}, "on_each_pair's_order": {"agree": 1, "disagree": 0}, "mean_difference": 0.005, "mean_absolute_difference_as_percent_of_the_mean_size": 0.0, "mean_absolute_difference_in_changes_between_members_as_percent_of_their_mean_size": 6.2}, "PBEsol against r²SCAN": {"on_each_member's_sign": {"agree": 2, "disagree": 0}, "on_each_pair's_order": {"agree": 1, "disagree": 0}, "mean_difference": -0.085, "mean_absolute_difference_as_percent_of_the_mean_size": 0.0, "mean_absolute_difference_in_changes_between_members_as_percent_of_their_mean_size": 6.2}}}, {"quantity": "shift from the substrate's own line, of a surface atom that the species has changed, in eV", "methods_and_checks": ["Plane-wave PAW DFT in VASP 6.6.1, as the difference of total energies with and without a core hole, corrected on a surface for the hole's periodic images. Each functional takes the same structure, which r²SCAN+rVV10 in our DFT code relaxed, mostly from a learned potential's proposal. Each element's binding energies are tied to one measured line, so the functionals' agreement on their size shows little, and it's their changes between members that test them. The runs have a frozen core, and on our test molecules r²SCAN's 2p shifts of Al, Si, P and S were on average 6 to 7% larger than all-electron PySCF's, by up to 0.6 eV, and some metals' were off by as large a share or more. A small shift whose initial- and final-state parts nearly cancel can be off by a larger one. A member with unlike atoms of an element gives the sort that its note names. Unless the quantity names an element, that atom can be of another element from one member to the next, as the one that binds comes first. Outside metals each face has its own zero, its vacuum level, so a change of binding energy between faces includes that of their potentials, and spectra wouldn't show it as it stands. Members can differ in their site and coverage, and their own records have the known errors."], "members": [{"member": "SiH2Cl2", "note": "2p3/2 of surface Al bonded to F and 4 O, and to Cl of the species; its sort is unchecked against measurements", "r²SCAN": 0.74, "HSE06": 0.71, "PBEsol": 0.64}, {"member": "SiHCl3", "note": "2p3/2 of surface Al bonded to F and 4 O, and to Cl of the species; its sort is unchecked against measurements", "r²SCAN": 0.75, "HSE06": 0.73, "PBEsol": 0.66}], "agreement": {"margin": 0.1, "all methods": {"on_each_member's_sign": {"agree": 2, "disagree": 0}, "on_each_pair's_order": {"agree": 0, "disagree": 0, "too_close_to_tell": 1}}, "HSE06 against r²SCAN": {"on_each_member's_sign": {"agree": 2, "disagree": 0}, "on_each_pair's_order": {"agree": 0, "disagree": 0, "too_close_to_tell": 1}, "mean_difference": -0.025, "mean_absolute_difference_as_percent_of_the_mean_size": 3.4, "mean_absolute_difference_in_changes_between_members_as_percent_of_their_mean_size": null}, "PBEsol against r²SCAN": {"on_each_member's_sign": {"agree": 2, "disagree": 0}, "on_each_pair's_order": {"agree": 0, "disagree": 0, "too_close_to_tell": 1}, "mean_difference": -0.095, "mean_absolute_difference_as_percent_of_the_mean_size": 12.8, "mean_absolute_difference_in_changes_between_members_as_percent_of_their_mean_size": null}}}]}